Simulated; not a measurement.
{"formula": "Ba2YGaTe5", "space_group": "Cmc2_1", "property": "relaxed structure and ground state", "method": {"name": "SCAN", "program": "VASP 6.6.1", "in_general": "The crystal is relaxed with density functional theory in VASP, a plane-wave PAW code, using SCAN, a meta-GGA functional, with spin. DFT starts from a learned potential's guess (PET-MAD or PET-OMat) where that lies near the starting structure, and from the starting structure too where the guess goes far. A few collinear magnetic orders are tried wherever a moment survives, and the relaxation keeps the starting symmetry unless such an order lowers it. All this is at 0 K, for perfectly ordered crystals, without zero-point energy, spin–orbit coupling, a Hubbard U or long-range dispersion forces. VASP gives the energies, forces and stresses, and our own optimiser moves the atoms and the cell, with the stress corrected for the finite cutoff.", "caveats": ["Spin–orbit coupling, which is left out, may narrow this gap. In our tests on 257 tellurides, pooled over methods from PBE and r²SCAN to hybrids and G₀W₀, it took 0.2 eV off the gap in the median, and up to 0.6."]}, "structure": {"cell": {"a": 4.485, "b": 20.439, "c": 14.218}, "sites": [["Ba", "4a", 0, 0.1215, 0], ["Ba", "4a", 0, 0.1262, 0.3622], ["Y", "4a", 0, 0.2046, 0.6617], ["Ga", "4a", 0, 0.4391, 0.258], ["Te", "4a", 0, 0.0463, 0.6502], ["Te", "4a", 0, 0.296, 0.0169], ["Te", "4a", 0, 0.3133, 0.3151], ["Te", "4a", 0, 0.3508, 0.6798], ["Te", "4a", 0, 0.4997, 0.917]], "relaxed_in": "SCAN", "starting_structure": "a measured one from the Crystallography Open Database", "before_relaxation": {"space_group": "Cmc2_1", "cell": {"a": 4.441, "b": 20.035, "c": 14.053}, "sites": [["Ba", "4a", 0, 0.1209, 0], ["Ba", "4a", 0, 0.1275, 0.3618], ["Y", "4a", 0, 0.2049, 0.6622], ["Ga", "4a", 0, 0.4413, 0.2583], ["Te", "4a", 0, 0.0449, 0.6501], ["Te", "4a", 0, 0.296, 0.0171], ["Te", "4a", 0, 0.3128, 0.3164], ["Te", "4a", 0, 0.3527, 0.6797], ["Te", "4a", 0, 0.4982, 0.919]]}}, "values": {"volume_Å3_per_atom": 36.2, "density_g_per_cm3": 5.46, "formation_energy_eV_per_atom": -1.47, "band_gap_eV": 0.66, "least_direct_gap_eV": 0.66, "magnetic_order": "none"}, "measured": ["Measured at 153 K: a = 4.441 Å, b = 20.035 Å and c = 14.053 Å (Yin et al., Inorganic Chemistry, 2012; COD 4330899). The relaxed volume is 4.2% larger. In the measured cell, the relaxed fractional coordinates put every atom within 0.05 Å of its measured place."], "notes_on_the_results": {"notes": ["Relaxed Ba₂YGaTe₅: space group Cmc2_1, 18 atoms in the primitive cell, 36.20 Å³ per atom, 5.46 g/cm³", "Neighbours: Ba1 has 8 Te at 3.45 to 4.04 Å. Ba2 has 7 Te at 3.46 to 3.88 Å [1 more Te at 4.41 Å]. Y has 6 Te at 3.00 to 3.24 Å [YTe₆ octahedron, angles 85 to 95°]. Ga has 4 Te (1 at 2.58, 1 at 2.70 and 2 at 2.73 Å) [GaTe₄ tetrahedron, angles 101 to 116°]. Te1 has 2 Ga at 2.73 Å (110° apart), 1 Y at 3.24 Å and 1 Ba at 4.04 Å. Te2 has 2 Y at 3.04 Å (95° apart) and 3 Ba (2 at 3.52 and 1 at 3.57 Å). Te3 has 1 Ga at 2.70 Å, 2 Y at 3.15 Å and 3 Ba (2 at 3.70 and 1 at 3.88 Å). Te4 has 1 Y at 3.00 Å and 4 Ba (2 at 3.45 and 2 at 3.46 Å). Te5 has 1 Ga at 2.58 Å and 4 Ba (2 at 3.50 and 2 at 3.55 Å). The shortest Y–Ga distance is 3.94 Å.", "Formation energy: −1.470 eV per atom, from bcc Ba (space group Im-3m), hcp Y (space group P6_3/mmc, ferromagnetic in SCAN, unlike the real metal), α-Ga (space group Cmce) and trigonal Te (space group P3_121).", "Magnetism: no moments survive from a start with parallel spins.", "Band gap (SCAN): 0.66 eV, direct, at Γ. Spin–orbit coupling, which is left out, may narrow this gap. In our tests on 257 tellurides, pooled over methods from PBE and r²SCAN to hybrids and G₀W₀, it took 0.2 eV off the gap in the median, and up to 0.6."]}, "run_times": {"this_calculation": ["VASP, SCAN single point, 2 runs (18 atoms): 32 min (80 k-points) and 68 min (10 k-points, spin-polarised, light settings) on 16 vCPUs.", "The learned potential PET-OMat, finite-difference Hessian to precondition DFT's relaxation, 2 runs (18 atoms): 10 to 15 s each on 4 vCPUs.", "VASP, SCAN relaxation, 2 runs (18 atoms): 58 min (20 k-points, 11 steps) and 73 min (40 k-points, 8 steps) on 16 vCPUs.", "VASP, SCAN single point with band energies (18 atoms, 40 k-points, bands at 82 k-points): 46 min on 16 vCPUs (AMD EPYC).", "Together these used 74 vCPU-hours."]}}